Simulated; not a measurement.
{"formula": "CaLaPdAu", "space_group": "Amm2", "property": "relaxed structure and formation energy", "method": {"name": "r²SCAN", "program": "dft", "known_error": "On alloys and other crystals with few anions or none in our tests, it missed measured formation enthalpies by 0.05 eV per atom and volumes by 1.5% on average. Its competing phases and elements may have used any of our builds. Put on one zero, their energies agreed within 0.13 meV per atom in nine of ten, but about one magnetic run in fifty ended in another state."}, "notes": ["A learned potential took the relaxation's first steps, and DFT finished it. No distortion of lower symmetry was looked for, except any that an order of spins or orbitals brings, so the crystal may be unstable against one.", "The values with spin–orbit coupling rest on a further run, with no atom moved. All the others leave it out.", "The hull is built from a list of measured and predicted phases of these elements, in the same method. Most of those were relaxed by a learned potential and then loosely by DFT, which in a few left the potential's cell as it was.", "In our tests the cohesive energies of 22 transition metals missed by 0.4 eV per atom on average, and a compound carries its elements' errors in proportion.", "The states at the Fermi level are averaged over about 0.1 eV.", "Our list of phases has no other structure of this formula, so none was compared."], "structure": {"cell": {"a": 4.5, "b": 4.017, "c": 11.274}, "sites": [["Ca", "2a", 0, 0, 0], ["La", "2b", 0.5, 0, 0.2746], ["Pd", "2a", 0, 0, 0.7241], ["Au", "2b", 0.5, 0, 0.5561]], "relaxed_in": "r²SCAN", "before_relaxation": {"source": "a calculated one from the Alexandria database", "space_group": "Amm2", "cell": {"a": 4.538, "b": 4.02, "c": 11.315}, "sites": [["Ca", "2a", 0, 0, 0], ["La", "2b", 0.5, 0, 0.2745], ["Pd", "2a", 0, 0, 0.7261], ["Au", "2b", 0.5, 0, 0.5553]]}}, "values": {"formation_energy_eV_per_atom": -0.846, "energy_above_hull_meV_per_atom": 3, "cohesive_energy_eV_per_atom": 4.23, "band_gap_eV": 0.0, "states_at_fermi_level_per_eV_per_atom": 0.64, "unenhanced_sommerfeld_coefficient_mJ_per_K2_per_mol_of_atoms": 1.51, "density_g_per_cm3": 7.86, "volume_Å3_per_atom": 25.48, "magnetic_order": "none", "formation_energy_with_spin_orbit_eV_per_atom": -0.853, "band_gap_with_spin_orbit_eV": 0.0, "states_at_fermi_level_with_spin_orbit_per_eV_per_atom": 0.6, "dimensions_of_bonding": 3, "is_polar": true, "nearest_neighbours_Å": {"Pd–Au": 2.94, "La–Pd": 3.07, "Ca–Au": 3.08}, "neighbours": {"Ca": "4 Au at 3.08 Å and 3 Pd (1 at 3.11 and 2 at 3.23 Å)", "La": "4 Pd at 3.07 Å, 3 Au (1 at 3.17 and 2 at 3.18 Å), 6 Ca (2 at 3.83 and 4 at 3.94 Å) and 2 La at 4.02 Å", "Pd": "2 Au at 2.94 Å, 4 La at 3.07 Å and 3 Ca (1 at 3.11 and 2 at 3.23 Å)", "Au": "2 Pd at 2.94 Å, 4 Ca at 3.08 Å and 3 La (1 at 3.17 and 2 at 3.18 Å)"}, "lowest_mixture_of_other_formulas": [{"formula": "LaPd", "space_group": "Cmcm", "share_of_atoms": 0.5, "formation_energy_eV_per_atom": -0.844, "structure_is_from": "the Materials Project"}, {"formula": "CaAu", "space_group": "P2_1/m", "share_of_atoms": 0.5, "formation_energy_eV_per_atom": -0.853, "structure_is_by_analogy": true}], "energy_above_that_mixture_meV_per_atom": 3}, "notes_on_the_results": {"notes": ["The formation energy is relative to fcc Ca, double hcp La, fcc Pd (ferromagnetic in r²SCAN, unlike the real metal; the moments lower that metal by about 10 meV per Pd atom) and fcc Au.", "The relaxed crystal is itself among the listed phases, one from Alexandria.", "No lower state came from starting with parallel or opposed spins."]}, "run_times": {"relaxation_and_ground_state": ["The learned potential PET-MAD, first guess at the structure, which DFT may not use (4 atoms): 11 s on 4 vCPUs (AMD EPYC).", "r²SCAN single point, 8 runs: from 11 s (4 atoms, 320 k-points, light settings) to 32 s (8 atoms, 160 k-points, spin-polarised, light settings) on 4 vCPUs (AMD EPYC), summing to 2.3 min.", "r²SCAN single point, 2 runs (8 atoms, 192 k-points, spin-polarised, light settings): 16 to 20 s each on 16 vCPUs (AMD EPYC).", "r²SCAN relaxation (4 atoms, 420 k-points, 4 steps): 18 s on 4 vCPUs (AMD EPYC).", "r²SCAN relaxation (4 atoms, 2,112 k-points, 4 steps): 23 s on 16 vCPUs (AMD EPYC).", "r²SCAN single point with band energies (4 atoms, 480 k-points, bands at 358 k-points): 25 s on 4 vCPUs (AMD EPYC).", "r²SCAN single point with density of states (4 atoms, 1,500 k-points): 35 s on 4 vCPUs (AMD EPYC).", "r²SCAN+SOC single point with density of states (4 atoms, 1,500 k-points): 26 s on 16 vCPUs (AMD EPYC).", "Together these used 38 vCPU-minutes."]}}